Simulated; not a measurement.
{"formula": "SrPuF5", "space_group": "C2/c", "property": "magnetic ground state among collinear orders", "method": {"name": "r²SCAN+U (U = 1 eV on Pu)", "program": "dft", "known_error": "Our tests don't give its error for the magnetic order of a compound of Np or Pu, and it can choose the wrong order, or give one to a crystal that really has none."}, "notes": ["The moments are spins alone, and a site's is that within a sphere whose radius is about 0.4 of its atom's shortest bond.", "The values with spin–orbit coupling rest on a further run, with no atom moved and the spins started along c. All the others leave it out. A small change in an actinide's spin doesn't show that the coupling matters little.", "The moments on plutonium are the spins alone, without the orbital moment, which opposes the spin and is usually as large or larger. The real moments on plutonium, and their order, may be quite different, or they may vanish. With five 5f electrons plutonium's real moment is about 1 μB at most, and with six it is zero, so a larger spin here doesn't mean a larger real moment.", "With spin–orbit coupling a gap in r²SCAN+U is usually too narrow, so it needn't be nearer the real one than the gap without."], "caution": "Some of these results are doubtful; see the notes after them.", "structure": {"cell": {"a": 4.386, "b": 16.21, "c": 5.812, "beta": 93.01}, "sites": [["Sr", "4e", 0, 0.1819, 0.25], ["Pu", "4e", 0, 0.4246, 0.25], ["F", "4e", 0, 0.8712, 0.25], ["F", "8f", 0.0095, 0.307, 0.9954], ["F", "8f", 0.2411, 0.4553, 0.6128]], "relaxed_in": "r²SCAN+U (U = 1 eV on Pu)", "starting_structure": "a calculated one, made by putting other elements into a structure from the Materials Project or the Crystallography Open Database and relaxing it with the learned potential PET-OMat"}, "values": {"magnetic_order": "antiferromagnetic", "kind_of_order_is_decided_in_this_method": false, "net_moment_μB_per_formula_unit": 0.0, "site_moments_μB": {"Pu": [4.45, -4.45]}, "with_spin_orbit": {"sizes_of_spin_moments_μB": {"Pu": 4.29}}, "without_it_on_the_same_k_points": {"sizes_of_spin_moments_μB": {"Pu": 4.45}}, "list_of_orders": [{"order": "spins opposed in all of the Pu–Pu pairs at 3.80 Å, none at 4.39 Å and none at 6.68 Å", "energy_meV_per_magnetic_atom": -0.3}, {"order": "the ground state's order (spins opposed in all of the Pu–Pu pairs at 3.80 Å, none at 4.39 Å and all at 6.68 Å)", "energy_meV_per_magnetic_atom": -0.2}, {"order": "spins opposed in all of the Pu–Pu pairs at 3.80 Å, all at 4.39 Å and half at 6.68 Å", "energy_meV_per_magnetic_atom": -0.2}, {"order": "spins opposed in half of the Pu–Pu pairs at 3.80 Å, none at 4.39 Å and half at 6.68 Å", "energy_meV_per_magnetic_atom": -0.1}, {"order": "parallel spins", "energy_meV_per_magnetic_atom": 0}]}, "ground_state": {"method": "r²SCAN+U", "program": "dft", "energy_above_hull_meV_per_atom": 63}, "notes_on_the_results": {"notes": ["By their coarse meshes of k-points, the list's energies can be several meV off.", "The lowest orders that were compared lie within 1 meV per magnetic atom of each other, so in this method the crystal would order only below about 10 K, if at all, unless other pairs of spins couple more strongly.", "The magnetic order is undecided, since the lowest states are too close to rank with confidence. One of them has a net moment of 5.0 μB per formula unit, and the values are for another. Spins are opposed in all of the Pu–Pu pairs at 3.80 Å and in none at 4.39 Å. The spins form alternating (001) layers, 2.9 Å apart.", "This is the lowest state found from nine collinear starts. The list's distances and energies, per Pu, are from rougher runs with fewer k-points, on the structure relaxed from parallel spins. With the full k-points, and relaxed only where that promised a gain, this state lies 0.4 meV per Pu below parallel spins. Relaxing this order promised next to no gain, so its structure is the one to which the parallel start relaxed. The order that is lowest in the list has no final run to set against this one, so the pattern of the opposed spins is in doubt. The gap depends on the order: in r²SCAN+U and on the same k-points, another state, with a net moment of 5.0 μB per formula unit, has a gap that is 0.16 eV narrower. The list leaves out further states, from +0.1 up.", "The electrons with a U may settle in several states, and this is the lowest that a search found in this cell."]}}